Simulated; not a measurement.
{"formula": "FeGeSe", "space_group": "P2_1/c", "property": "relaxed structure and formation energy", "method": {"name": "r²SCAN", "program": "dft", "known_error": "On compounds other than oxides and halides in our tests, it missed measured formation enthalpies by 0.06 eV per atom and volumes by 1.6% on average. Its competing phases and elements may have used any of our builds. Put on one zero, their energies agreed within 0.13 meV per atom in nine of ten, but about one magnetic run in fifty ended in another state."}, "notes": ["A learned potential took the relaxation's first steps, and DFT finished it. No distortion of lower symmetry was looked for, except any that an order of spins or orbitals brings, so the crystal may be unstable against one.", "The hull is built from a list of measured and predicted phases of these elements, in the same method. Most of those were relaxed by a learned potential and then loosely by DFT, which in a few left the potential's cell as it was.", "In our tests the cohesive energies of 22 transition metals missed by 0.4 eV per atom on average, and a compound carries its elements' errors in proportion.", "Our list of phases has no other structure of this formula, so none was compared."], "caution": "Some of these results are doubtful; see the notes after them.", "values": {"formation_energy_eV_per_atom": -0.059, "energy_above_hull_meV_per_atom": 215, "cohesive_energy_eV_per_atom": 3.75, "band_gap_eV": 0.52, "gap_is_direct": false, "least_direct_gap_eV": 0.64, "density_g_per_cm3": 7.44, "volume_Å3_per_atom": 15.44, "magnetic_order": "none", "dimensions_of_bonding": 3, "is_polar": false, "nearest_neighbours_Å": {"Fe–Ge": 2.34, "Fe–Se": 2.34}, "neighbours": {"Fe": "3 Ge (1 at 2.34 and 2 at 2.40 Å), 3 Se (1 at 2.34, 1 at 2.35 and 1 at 2.41 Å) and 1 Fe at 2.80 Å", "Ge": "3 Fe (1 at 2.34 and 2 at 2.40 Å) and 3 Se (1 at 2.59, 1 at 2.89 and 1 at 2.92 Å) [2 more Se at 3.22 to 3.25 Å]", "Se": "3 Fe (1 at 2.34, 1 at 2.35 and 1 at 2.41 Å) and 3 Ge (1 at 2.59, 1 at 2.89 and 1 at 2.92 Å)"}, "shortest_distances_of_other_pairs_Å": {"Ge–Ge": 3.22}, "lowest_mixture_of_other_formulas": [{"formula": "FeSe", "space_group": "P4/nmm", "share_of_atoms": 0.667, "formation_energy_eV_per_atom": -0.411, "structure_is_from": "the Materials Project"}, {"formula": "Ge", "share_of_atoms": 0.333}], "energy_above_that_mixture_meV_per_atom": 215}, "structure": {"cell": {"a": 5.797, "b": 6.03, "c": 6.027, "beta": 118.43}, "sites": [["Fe", "4e", 0.2403, 0.005, 0.4981], ["Ge", "4e", 0.3467, 0.6571, 0.6946], ["Se", "4e", 0.1599, 0.1252, 0.8251]], "relaxed_in": "r²SCAN", "before_relaxation": {"source": "a calculated one from the Alexandria database", "space_group": "P2_1/c", "cell": {"a": 5.822, "b": 6.047, "c": 6.08, "beta": 118.22}, "sites": [["Fe", "4e", 0.2391, 0.0074, 0.4965], ["Ge", "4e", 0.3479, 0.6605, 0.6959], ["Se", "4e", 0.1602, 0.1264, 0.8253]]}}, "notes_on_the_results": {"notes": ["With a gap as narrow as this crystal's, r²SCAN can put the wrong valley lowest, as it does in Ge.", "Through its 3 Se, Fe shares an edge with 1 Fe, and corners with 4 Fe (Fe–Se–Fe 125°) and 9 Ge. Through its 3 Se, Ge shares edges with 2 Ge, and corners with 9 Fe and 2 Ge (Ge–Se–Ge 171°).", "The formation energy is relative to ferromagnetic bcc Fe, diamond Ge and trigonal Se.", "The relaxed crystal is itself among the listed phases, one from Alexandria.", "No moments survive from a start with parallel spins. The first, coarse run had moments, which died in the relaxation.", "The band gap is indirect, from a point near k = (0.26, 0.4, −0.12) to a point near k = (0.54, 0, −0.27). The least direct gap lies at a point near k = (0.52, 0.16, −0.24). Here k is in the reciprocal axes of the conventional cell.", "At its size, the gap in r²SCAN is typically 20 to 40% too narrow, by our tests, and can be under half the real one."]}, "run_times": {"relaxation_and_ground_state": ["The learned potential PET-OMat, first guess at the structure, which DFT may not use (12 atoms): 12 s on 4 vCPUs (AMD EPYC).", "r²SCAN single point, 3 runs (12 atoms): from 21 s (60 k-points, spin-polarised) to 28 s (256 k-points) on 4 vCPUs (AMD EPYC), summing to 70 s.", "r²SCAN relaxation, 2 runs (12 atoms, 252 k-points, spin-polarised): 43 s (7 steps) and 49 s (9 steps) on 16 vCPUs (AMD EPYC).", "r²SCAN single point with band energies (12 atoms, 120 k-points, bands at 230 k-points): 17 s on 16 vCPUs (AMD EPYC).", "r²SCAN single point with band energies, 2 runs (12 atoms, 120 k-points): 16 s (bands at 23 k-points) and 20 s (bands at 47 k-points) on 4 vCPUs (AMD EPYC).", "Together these used 37 vCPU-minutes."]}}